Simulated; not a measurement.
{"formula": "ZnNiPdF6", "space_group": "P-31c", "property": "magnetic ground state among collinear orders", "method": {"name": "r²SCAN+U (U = 2.4 eV on Ni)", "program": "dft", "known_error": "On oxides and halides with a U in our tests, it told rightly whether a magnet has a net moment or is an antiferromagnet in 158 of 184, missed measured ordered moments by 0.3 μB on average, and gave an order to 10 of 11 that really have none. Its competing phases and elements may have used any of our builds. Put on one zero, their energies agreed within 0.13 meV per atom in nine of ten, but about one magnetic run in fifty ended in another state."}, "notes": ["The moments are spins alone, and a site's is that within a sphere whose radius is about 0.4 of its atom's shortest bond."], "caution": "Some of these results are doubtful; see the notes after them.", "values": {"magnetic_order": "ferrimagnetic", "kind_of_order_is_decided_in_this_method": true, "net_moment_μB_per_formula_unit": 0.0, "site_moments_μB": {"Ni": 1.73, "Pd": -1.44, "F": -0.03}, "list_of_orders": [{"order": "the ground state's order (spins opposed in all of the Ni–Pd pairs at 3.79 Å, none of the Pd–Pd pairs at 4.59 Å and none of the Ni–Ni pairs at 5.49 Å)", "energy_meV_per_magnetic_atom": -34}, {"order": "spins opposed in 2/3 of the Ni–Pd pairs at 3.79 Å, none of the Pd–Pd pairs at 4.59 Å and 2/3 of the Ni–Ni pairs at 5.49 Å", "energy_meV_per_magnetic_atom": -25}, {"order": "spins opposed in half of the Ni–Pd pairs at 3.79 Å, all of the Pd–Pd pairs at 4.59 Å and none of the Ni–Ni pairs at 5.49 Å", "energy_meV_per_magnetic_atom": -20}, {"order": "parallel spins", "energy_meV_per_magnetic_atom": 0}]}, "structure": {"cell": {"a": 5.217, "c": 9.224}, "sites": [["Zn", "2c", "1/3", "2/3", 0.25], ["Ni", "2d", "2/3", "1/3", 0.25], ["Pd", "2b", 0, 0, 0], ["F", "12i", 0.004, 0.3498, 0.6336]], "relaxed_in": "r²SCAN+U (U = 2.4 eV on Ni)", "starting_structure": "a calculated one from the Alexandria database"}, "ground_state": {"method": "r²SCAN+U", "program": "dft", "energy_above_hull_meV_per_atom": 18}, "notes_on_the_results": {"notes": ["By their coarse meshes of k-points, the list's energies can be several meV off.", "Spins are opposed in all of the Ni–Pd pairs at 3.79 Å and in none of the Pd–Pd pairs at 4.61 Å.", "This is the lowest state found from nine collinear starts. The list's distances and energies, per Ni or Pd atom, are from rougher runs with fewer k-points, on the structure relaxed from parallel spins. With the two compared states relaxed and with the full k-points, this state lies 35 meV per Ni or Pd atom below parallel spins. The list leaves out further states, from −20 up.", "The crystal has moments on Pd, which has no U, and in our tests on such compounds the gap in r²SCAN+U was typically a third of HSE06's."]}}